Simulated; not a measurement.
{"step": "Ru(EtCp)(dmpd)* → Ru(CH3C(CH)CHC(CH2)CH3)(EtCp)* + H*", "covered_by": "H*, 20 in the cell, or 11.8 a nm²", "abbreviations": {"dmpd": "2,4-dimethylpentadienyl, C7H11", "EtCp": "ethylcyclopentadienyl, C7H9"}, "face": "Ru(10-15)", "about": "Part of a network of reactions for the thermal atomic layer deposition of Ru on itself. The slab was cut from the crystal at rev-vdW-DF2's lattice (a = 2.711, c = 4.276 Å), and is 7.2 Å thick, with its lowest 50% of atoms held. It has narrow (0001) terraces, between steps of both close-packed sorts. In rev-vdW-DF2's tests of this slab with Cl, CO and an adatom, a finer k-mesh than the energies' moved an energy of adsorption by up to 0.01 eV (0.6%), a wider cell (where the site was the same) by 0.01 eV (0.6%), and more held layers by 0.13 eV (7.0%), where the percentages are of those energies' mean size.", "method": "Plane-wave PAW DFT in our DFT code. rev-vdW-DF2 made the structures and vibrations, from starts that learned potentials proposed, and r²SCAN+rVV10, optB88-vdW and RPBE are single points on those structures. optB88-vdW is close kin to rev-vdW-DF2, so their agreement shows little. RPBE has no dispersion, so it binds large fragments too weakly, to the slab and to each other. A star marks what is adsorbed. Energies are electronic, with no zero-point energy unless they say so. PET-MAD ran with D3 dispersion. The slab is Ru100, with its lowest 50 atoms held, in a cell of 1.69 nm² by 25 Å, with a dipole correction. Its k-mesh is 2×2 shifted for structures and 2×2 shifted for energies, which are extrapolated from a Gaussian smearing of 0.2 eV. Each energy had a search for lower electronic states. rev-vdW-DF2's also tested for a magnet, and the other methods have spin only where it found one. In a bond or a structure the slab's atoms are marked (s) and the layer's (l), and z is from the slab's highest atom under the layer alone. Atoms count as bonded within 1.22 times the sum of their covalent radii plus 0.1 Å, and hollows of different stacking aren't told apart. Wavenumbers are with the slab held still, so by the reduced mass the stretch of a bond to one of its atoms is too low, by up to about half where that atom is much the lighter. The layer is held still too, so the stretch of a heavy atom's bond to one of its light atoms can be several times too low. The layer's copies are spectators, and whatever the equation names is added to them. Every structure has that same count, which stay whole on the slab but are arranged anew, and its energy is taken against the layer alone, as its own search arranged it, which needn't be the lowest way. What is added can squeeze the spectators into the rest of a small cell, which can cost more than on a wide face at this coverage. Only a metal atom that is added, bare or in a complex, may bond to spectators, and not if one of its ligands is their like. Any other bond to one counts as another species, and so as another step. Whether such a layer would form, or last at a process's temperature, isn't tested here. Each reactant and product is at its lowest found, in a cell of its own with the whole layer. But Ru(EtCp)(dmpd)* was sought by landing the free molecule, so a lower form may lie behind a barrier. A path may pass through such a form, and the values still count from the given one.", "the_layer_alone_in_rev-vdW-DF2": {"copies_by_their_bonds": {"H to 3 Ru": 10, "H to 2 Ru": 10}}, "search": "The learned potential PET-MAD began 18 scans and 40 guesses with the bonds half made, tried tops in 64 further arrangements of the spectators, and refined the lowest. A further search put DFT's top on the clean face among the spectators. DFT tried only the lowest few paths, and a lower one may exist. Moves between sites, of the spectators too, are taken to be faster than the step.", "known_errors": ["Against 15 barriers of small molecules on Ru, Rh, Ir and NiAl, derived from measurements (three are those of functionals that match molecular beams, one of them RPBE), the mean absolute error was 0.41 eV (46% of the mean size) in rev-vdW-DF2, 0.50 (55%) in r²SCAN+rVV10, 0.35 (39%) in optB88-vdW and 0.16 (18%) in RPBE. On average rev-vdW-DF2 put the 7 from the gas 0.56 eV (77%) too low, the 5 splittings on the surface 0.29 eV (31%) too low and the 3 recombinations 0.28 eV (22%) too high. In rev-vdW-DF2, 29 differences between them of over 0.2 eV (0.87 on average) were 58% off, and 86% had the right sign. So rev-vdW-DF2 missed our pass mark (0.2 eV and 25%, with differences under 50% off and 85% right in sign). RPBE met it. Trends between faces are barely tested. No measured case had a halogen, a precursor or a large ligand, or was on Mo or a silicide.", "In all 26 whole reactions that were checked against tabulated enthalpies (of metal halides, carbonyls and RuO₄), all four methods put the way from the gaseous precursor to the film too far uphill, by a mean 1.6 to 1.9 eV a molecule (47% to 57% of the mean size). Their spread doesn't show this error, and how it's shared among the steps is unknown.", "That check is of clean faces. Among spectators only two values were checked, water's binding among O on Ru and CO's barrier to burning among O on Rh (with 0.44 of a layer, against the measured 0.5), and the mean absolute error was 0.18 eV (20% of the mean size) in rev-vdW-DF2, 0.33 (37%) in r²SCAN+rVV10, 0.18 (21%) in optB88-vdW and 0.27 (30%) in RPBE. These are too few for a pass.", "A lower arrangement may exist. A fragment that is no step's reactant has seldom had such a start.", "Of 161 random states and tops on covered faces, a search twice as long from another seed found one lower by over 0.1 eV for 29 (18%), by 1.12 eV at most, and only a higher one for 25. It found one for 1 of the 2 that had none.", "In 14 random cases with no spin in the narrower cells, VASP's r²SCAN+rVV10 gave the saddles' heights over their two ends within 0.008 eV of this program's on average (1.0% of their mean size), and 0.04 eV at worst."], "outcome": "The top is a saddle that was converged on DFT's forces, with a negative curvature along its mode. DFT relaxations from its two sides gave the structures before and after it. Those could stop at 0.05 eV/Å, so either may be a shelf and no true minimum.", "top_above_the_reactants_eV": {"covered": {"rev-vdW-DF2": 0.17, "r²SCAN+rVV10": 0.12, "optB88-vdW": 0.38, "RPBE": 0.16, "range": "0.26 eV, 125% of their mean size (0.26 eV without RPBE)"}, "clean": {"r²SCAN+rVV10": 0.36, "optB88-vdW": 0.38, "RPBE": 0.37}}, "top_above_the_free_molecule_eV": {"covered": {"rev-vdW-DF2": -2.64, "r²SCAN+rVV10": -3.17, "optB88-vdW": -2.38, "RPBE": 0.3, "range": "3.47 eV, 163% of their mean size (0.79 eV without RPBE)", "signs": "differ, but only by RPBE's"}, "clean": {"rev-vdW-DF2": -3.8, "r²SCAN+rVV10": -4.34, "optB88-vdW": -3.79, "RPBE": -1.17}}, "rise_of_the_top_from_the_clean_face_eV": {"rev-vdW-DF2": 1.17, "r²SCAN+rVV10": 1.17, "optB88-vdW": 1.41, "RPBE": 1.46, "range": "0.29 eV, 22% of their mean size (0.24 eV without RPBE)", "signs": "agree"}, "entrance": "PET-MAD pressed the molecule through the layer onto the slab and lifted it off in several ways, and DFT relaxed only the highest point of the lowest one or two, with the height of its centre held and springs that keep its bonds from stretching far, which can raise it. A point whose layer then moved by over 0.8 Å is passed over, so the easiest way in may be lower. It lay 3.5 Å from the slab, and at -0.27 eV against the free molecule in rev-vdW-DF2. So no clear barrier over the gas was seen, but the potential may hide one further in.", "rates": {"about": "By transition-state theory, at kT/h over the highest in free energy of the top and the two sides, with no tunnelling, diffusion or count of equivalent paths. Where two fragments meet, a constant is per site, and is to be multiplied by both coverages. The adsorbate's atoms vibrate harmonically on a rigid slab, with imaginary modes and those under 50 cm⁻¹ raised to that, which understates the entropy of what is loosely bound. They leave out the layer's own vibrations and the entropy of its arrangements. The products apart have no energy here, so no rise to them is counted.", "°C": [200, 300, 400], "forward": {"rev-vdW-DF2_zero_point_change_to_the_top_eV": -0.16, "rev-vdW-DF2_prefactor_over_the_top_at_300_°C_per_s": "2.0e+13", "log10_rate_constant_per_s": {"rev-vdW-DF2": [13.0, 13.1, 13.1], "r²SCAN+rVV10": [13.0, 13.1, 13.1], "optB88-vdW": [10.8, 11.3, 11.7], "RPBE": [13.0, 13.1, 13.1], "range": [2.2, 1.8, 1.4], "range_without_RPBE": [2.2, 1.8, 1.4]}}, "from_the_gas": {"about": "Of an ideal gas that is trapped at every collision, and then either leaves or takes this step, on 15 sites a nm². It assumes a free way to where the path begins, which may be a ready hole in the layer, so the real chance may be orders of magnitude lower.", "collisions_per_site_and_s_at_10_Pa": [4700.0, 4300.0, 4000.0], "log10_chance_per_collision_if_the_way_in_is_free": {"rev-vdW-DF2": [0.0, 0.0, 0.0], "r²SCAN+rVV10": [0.0, 0.0, 0.0], "optB88-vdW": [0.0, 0.0, 0.0], "RPBE": [-7.8, -7.4, -7.0], "range": [7.8, 7.4, 7.0], "range_without_RPBE": [0.0, 0.0, 0.0]}}}, "in_rev-vdW-DF2": {"apart": {"Ru(EtCp)(dmpd)*": "Ru to 3 Ru; C to 1 Ru (×3); C to 2 Ru; Ru to a spectator's H (×2)", "H*": "H to 2 Ru"}, "along_the_path": {"before": {"eV_against_the_top_on_the_structures_mesh": -0.18, "parting_C13–H14_Å": 1.17, "bonded": "Ru to 3 Ru; C to 1 Ru (×5); H to 1 Ru"}, "top": {"eV_against_the_top_on_the_structures_mesh": 0.0, "parting_C13–H14_Å": 1.56, "bonded": "Ru to 3 Ru; C to 1 Ru (×4); H to 1 Ru"}, "after": {"eV_against_the_top_on_the_structures_mesh": -0.49, "parting_C13–H14_Å": 2.43, "bonded": "Ru to 3 Ru; C to 1 Ru (×4); H to 2 Ru"}}, "at_the_top": {"bonds_to_the_slab_Å": {"Ru1–Ru(s)": [2.47, 2.68, 2.92], "C2–Ru(s)": [2.19], "C10–Ru(s)": [2.18], "C12–Ru(s)": [2.29], "C13–Ru(s)": [2.11], "H14–Ru(s)": [1.68]}, "own_bonds_Å": {"C2–C5": 1.43, "C5–C6": 1.52, "C5–C10": 1.45, "C10–C12": 1.44, "Ru1–C13": 2.12, "C12–C13": 1.49, "C12–C16": 1.51, "C20–C24": 1.53, "Ru1–C27": 2.27, "C24–C27": 1.5, "Ru1–C28": 2.23, "C27–C28": 1.43, "Ru1–C30": 2.18, "C28–C30": 1.43, "Ru1–C32": 2.2, "C30–C32": 1.44, "Ru1–C34": 2.25, "C27–C34": 1.44, "C32–C34": 1.43}, "bader_charge_e": -0.11, "bader_charges_e": {"Ru1": 0.44, "C2": -0.14, "C5": -0.05, "C6": 0.02, "C10": -0.13, "C12": -0.08, "C13": -0.27, "C16": 0.03, "C20": 0.03, "C24": 0.07, "C27": -0.07, "C28": -0.1, "C30": -0.1, "C32": -0.09, "C34": -0.11}, "work_function_eV": {"the_layer_alone": 5.53, "with_it": 4.14}, "wavenumbers_cm-1": "841i 37 39 62 65 75 87 100 124 147 152 161 163 172 212 226 232 241 294 319 329 333 357 364 371 398 426 445 468 526 560 571 582 640 644 665 735 770 783 795 804 812 848 853 866 874 883 892 951 960 964 976 987 1004 1005 1011 1022 1033 1037 1045 1114 1148 1198 1213 1218 1245 1292 1296 1330 1346 1350 1351 1352 1361 1383 1399 1416 1419 1427 1434 1436 1442 1445 1462 1464 1781 2878 2906 2908 2922 2943 2963 2964 2992 3009 3012 3015 3028 3035 3047 3073 3121 3124 3138 3148", "to_the_nearest_spectators_Å": ["H14–H(l) 2.16", "H35–H(l) 2.19", "H19–H(l) 2.43"], "structure_Å": "Ru1 0.00 0.00 1.62; C2 1.22 -6.02 2.10; H3 0.16 -6.25 2.17; H4 1.87 -6.74 2.61; C5 1.67 -4.67 2.10; C6 3.11 -4.41 2.53; H7 3.57 -3.58 1.97; H8 3.11 -4.13 3.60; H9 3.74 -5.30 2.40; C10 0.90 -3.45 1.95; H11 1.50 -2.53 2.03; C12 -0.52 -3.23 1.90; C13 -1.04 -1.83 1.83; H14 -2.18 -1.90 0.76; H15 -1.90 -1.68 2.52; C16 -1.55 -4.23 2.40; H17 -2.56 -3.93 2.08; H18 -1.53 -4.25 3.50; H19 -1.39 -5.25 2.04; C20 3.91 0.42 4.16; H21 4.08 1.42 3.74; H22 3.53 0.54 5.19; H23 4.89 -0.09 4.20; C24 2.93 -0.38 3.29; H25 3.36 -0.48 2.28; H26 2.81 -1.40 3.69; C27 1.59 0.29 3.20; C28 0.37 -0.15 3.81; H29 0.24 -1.07 4.36; C30 -0.66 0.82 3.53; H31 -1.70 0.77 3.85; C32 -0.05 1.87 2.76; H33 -0.56 2.76 2.39; C34 1.32 1.55 2.57; H35 2.05 2.15 2.04; Ru(s) 0.31 0.81 -0.92; Ru(s) -2.10 1.11 -0.09; Ru(s) -0.93 -1.37 -0.22; Ru(s) 1.72 -6.05 -0.03; Ru(s) 0.38 -3.69 -0.15; H(l) -3.89 -2.95 -0.04; H(l) 1.80 3.24 0.15; H(l) -2.59 -5.33 -0.08"}}, "notes": ["In RPBE the reactant lies above the free molecule at this structure, so barriers and rates from that state mean little there."], "run_times": ["a search for a fragment's layers with the learned potential PET-MAD (140 atoms): 1,670 s on 16 vCPUs (AMD EPYC).", "anneals by molecular dynamics, and relaxations with a learned potential, and not DFT (120 atoms): 63 s on one shared H100.", "relaxations with a learned potential, and not DFT (120 atoms): 1 s on one shared H100.", "rev-vdW-DF2 relaxation of a slab in our DFT code, 4 runs (120 atoms): 158 to 213 s each on 16 vCPUs (AMD EPYC).", "rev-vdW-DF2 single point on a slab in our DFT code, with a search for lower electronic states, 4 runs (120 to 155 atoms): 68 to 840 s each on 16 vCPUs (AMD EPYC).", "a search for a fragment's poses with the learned potential PET-MAD (135 atoms): 2,777 s on 16 vCPUs (AMD EPYC).", "a search for a step's saddles with the learned potential PET-MAD, 3 runs (135 to 155 atoms): 553 to 2,388 s each on 16 vCPUs (AMD EPYC, Intel Xeon).", "a search for a fragment's poses among spectators with the learned potential PET-MAD (155 atoms): 1,692 s on 16 vCPUs (AMD EPYC).", "rev-vdW-DF2 search for a saddle and its ends in our DFT code, with the learned potential PET-MAD choosing the steps, 2 runs (155 atoms): 799 to 3,397 s each on 16 vCPUs (AMD EPYC, Intel Xeon).", "r²SCAN+rVV10 single point on a slab in our DFT code, with a search for lower electronic states, 2 runs (120 to 155 atoms): 395 to 413 s each on 16 vCPUs (AMD EPYC).", "optB88-vdW single point on a slab in our DFT code, with a search for lower electronic states, 2 runs (120 to 155 atoms): 82 to 85 s each on 16 vCPUs (AMD EPYC).", "RPBE single point on a slab in our DFT code, with a search for lower electronic states, 2 runs (120 to 155 atoms): 63 to 85 s each on 16 vCPUs (AMD EPYC, Intel Xeon).", "rev-vdW-DF2 force constants of an adsorbate by finite differences in our DFT code, 6 runs (155 atoms): 1,288 to 5,109 s each on 16 vCPUs (AMD EPYC, Intel Xeon)."]}